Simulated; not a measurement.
{"series": "Ga on the Al site of amorphous Al₂O₃ in a stack of amorphous Al₂O₃ on amorphous In₃GaZn₂O₈, by its depth at interface 2, amorphous In₃GaZn₂O₈ over amorphous Al₂O₃", "what_changes": "its depth, and with it the local bonds and strain, and the potential of any built-in field, which in a glass is an accident of this small cell", "about": "These values are gathered from the members' own records, and the series may have further members that aren't given here. A pair of members is compared in the methods that have both. The methods disagree on it if two put it in opposite orders, each by more than any stated margin, and it's otherwise too close to tell if one is within that margin. Signs are counted likewise. A percentage is null where the mean size is within the margin. Agreement between methods doesn't show that they're right.", "quantities": [{"quantity": "the formation energy of charge 0, in eV, with atoms exchanged with their elements", "methods_and_checks": ["Plane-wave PAW DFT, with waves that fade out about a cutoff of 510 eV and end at 561, the one k-point (¼, ¼, ¼) and 0.01 eV of Gaussian smearing. The meta-GGA r²SCAN and the screened hybrid HSE06 each relaxed all the atoms, at a fixed lattice. Each cell is a periodic stack of 200 to 350 atoms or so, and a charge's images are corrected for in a model of layered dielectrics. Each charge has the lowest form that a search found near that site with the charge kept at the defect. Where a level lies outside the stack's gap, one of its charges is only metastable, and may lie several eV over a form that gives its carrier to the bands. A layer's band edges are calculated apart, in the same functional on a k-mesh, and lined up by the potential at its inner atoms. They are the bulk material's, and lack a thin layer's confinement, though a monolayer's are those of the lone sheet. A crystal's have r²SCAN's shift from spin–orbit coupling, which nothing else has, and a glass's lie in the tails of its bands. Against 10 measured levels of dangling bonds at Si and SiC under SiO₂, HSE06 was 0.58 eV off on average (28% of the gap). That failed our check, as it did no better between like cases than predicting no change. On Si its +1/0 levels were on average 0.31 eV too low (28%), and its 0/−1 levels 0.13 eV too high (12%). On SiC those of a C adatom over a second-layer C, which may not be the measured centre, were 2.01 eV too high (62%). Against 46 measured levels of main-group defects in bulk crystals, placed in the middle of such stacks' channels, HSE06 gave a value for 43, and was 0.13 eV off on average (7% of the gap). That missed our marks, but beat predicting no change between like cases. Against 24 measured levels of transition metals placed likewise, HSE06 was 0.18 eV off on average (13% of the gap). That passed our check. Against 9 measured levels in insulators, which are less surely assigned, HSE06 gave a value for 7, and was 0.54 eV off on average (8% of the insulator's calculated gap), mostly too low. That missed our marks, but beat predicting no change between like cases. Against 36 measured valence offsets at insulators, HSE06 was 0.73 eV off on average (36% of their size), mostly too low. That missed our marks, but beat predicting no change between like cases. HSE06's isotropic hyperfine couplings were a median of 22% from 9 measured ones. That missed our marks, but beat predicting no change between like cases."], "members": [{"member": "4.4 Å into the amorphous Al₂O₃ from interface 2, amorphous In₃GaZn₂O₈ over amorphous Al₂O₃ (at Al151, which was bonded to five O)", "HSE06": 2.96, "HISS": 3.11, "r²SCAN": 3.04}, {"member": "2.3 Å into the amorphous Al₂O₃ from interface 2, amorphous In₃GaZn₂O₈ over amorphous Al₂O₃ (at Al173, which was bonded to four O)", "HSE06": 3.04, "HISS": 3.19, "r²SCAN": 3.1}, {"member": "1.2 Å into the amorphous Al₂O₃ from interface 2, amorphous In₃GaZn₂O₈ over amorphous Al₂O₃ (at Al170, which was bonded to four O)", "HSE06": 2.83, "HISS": 3.0, "r²SCAN": 2.89}, {"member": "0.6 Å into the amorphous Al₂O₃ from interface 2, amorphous In₃GaZn₂O₈ over amorphous Al₂O₃ (at Al148, which was bonded to five O)", "HSE06": 2.84, "HISS": 3.02, "r²SCAN": 2.9}], "agreement": {"margin": 0.05, "all methods": {"on_each_member's_sign": {"agree": 4, "disagree": 0}, "on_each_pair's_order": {"agree": 5, "disagree": 0, "too_close_to_tell": 1}}, "HISS against HSE06": {"on_each_member's_sign": {"agree": 4, "disagree": 0}, "on_each_pair's_order": {"agree": 5, "disagree": 0, "too_close_to_tell": 1}, "mean_difference": 0.162, "mean_absolute_difference_as_percent_of_the_mean_size": 5.6, "mean_absolute_difference_in_changes_between_members_as_percent_of_their_mean_size": 14.7}, "r²SCAN against HSE06": {"on_each_member's_sign": {"agree": 4, "disagree": 0}, "on_each_pair's_order": {"agree": 5, "disagree": 0, "too_close_to_tell": 1}, "mean_difference": 0.065, "mean_absolute_difference_as_percent_of_the_mean_size": 2.2, "mean_absolute_difference_in_changes_between_members_as_percent_of_their_mean_size": 8.0}}}]}